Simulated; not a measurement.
{"material": "amorphous HfSiO₄", "defect": "C in place of Si", "method": "These results are calculated by density functional theory, in the hybrid HSE06 unless a key names another functional. The film is modelled by 6 periodic cells, with no surface, which were chosen from 8 for a low energy, a wide gap and few dangling bonds. First the learned potential PET-MAD-S 1.6 quenched them from the melt at about 70 K/ps, with springs to keep hot anions from pairing. r²SCAN then aged each by keeping whichever of over 100 local disturbances lowered it, and r²SCAN+rVV10 relaxed it to zero stress. Plain r²SCAN then relaxed its atoms once more. Each site is a random Si atom of a cell. The film only relaxes about the defect, and isn't melted or annealed with it, so an impurity that was there during growth may be bonded otherwise. Our plane-wave PAW DFT code relaxed each charge at fixed volume and spin, first in r²SCAN (500 eV) from distorted starts and from the neighbouring charges' structures, and then in HSE06 (450 eV) from the best of those, at Γ. Spin–orbit coupling and zero-point motion are left out. Charged cells have Kumagai and Oba's correction, and vertical levels that of Gake et al., both in our own code, with the film's dielectric constants from perturbation theory in r²SCAN, at Γ in one to three of its cells.", "known_error": "In our tests, mostly on vacancies, H and main-group guests in oxides and nitrides, a site's thermodynamic level in HSE06 moved by 0.05 eV in VASP at the same structures (root mean square), by 0.2 in a cell four times as large, and by 0.2 with 60% more starts, which moved a mean of six sites by 0.1. Most hardly moved, and a few by 1 eV or more. Those starts moved HSE06's vertical levels by 0.4 eV, and formation energies in both HSE06 and r²SCAN by 0.2, apart from two sites in Si₃N₄. Where we compared them, HSE06's gaps of such cells lay from about 1.5 eV under measured ones (SiO₂ and AlN) to about 1 over (Nb₂O₅), so whether a level near an edge is in a real film's gap isn't settled.", "check_against_measurements": "In HSE06, eleven vertical levels in amorphous oxides were 0.9 eV from measured absorption, photoemission and detrapping energies (root mean square), which misses our bar of 0.6, though an absorption also has the attraction that these leave out. The error in a change was 1.2 eV, against 2.1 for predicting none. HSE06's thermodynamic levels in two silicate glasses failed against redox potentials in melts: under 80% of pairs were in order, and changes were worse than predicting none. A melt compensates each charge and these cells don't, and the errors follow the defect's charge, by about 1 eV for each unit.", "definitions": "A level is the Fermi level at which two relaxed charges are equal in energy, whatever barrier lies between them. A vertical level keeps the atoms of its first charge, and has no attraction between electron and hole. Each method's edges are its own highest filled and lowest empty levels of the same cell with nothing added. They can be tail states, and they and the film's own traps can lie on the miscoordinated atoms that a fast quench leaves. U is the level at which a charge gains an electron less that at which it loses one. It is given only at sites where every carrier is on or beside the defect, and the spin on the C changes in both steps with no bond between anions made or broken, so its mean needn't be the difference of the mean levels. A carrier counts as spread if under about half of it lies in a sphere of 15 atoms' volume. So small a cell can't hold a shallow, hydrogen-like state. A state with no unpaired electron is spin-restricted. Each method has its own state of each charge, which is the lowest that it found, except that one with a spread carrier has to be 0.7 eV lower to count, and one with a carrier trapped elsewhere 0.5 eV. Charges that weren't tried can be lower, as the film itself can trap further carriers. A bond is any contact within 0.45 Å of the covalent radii's sum that no third atom bridges at over 80°. Formation energies have the Fermi level at the method's own valence edge, and exchange atoms with graphite and Si. They leave out what the glass itself gained, where undoing the defect shows a gain. If the C held all the change, its formal valence would be the charge plus 4. An atom's spin or share is that in its Voronoi cell.", "charges_tried": ["+1", "0", "−1", "−2"], "site": "5 of 6", "place_angstrom": [7.84, 2.89, 4.58], "bonds_of_the_Si_that_was_there_in_r2scan": "O at 1.60, O at 1.60, O at 1.63, O at 1.65 Å", "the_host_cells_atoms_by_number_of_bonds_in_r2scan": {"Hf": {"5": 5, "6": 9, "7": 4}, "O": {"2": 40, "3": 29, "4": 3}, "Si": {"4": 18}}, "structure_before_relaxing_made_from_the_r2scan_host": {"lattice_angstrom": [[11.917, 0.089, -0.048], [0.1, 10.959, -0.023], [-0.044, -0.022, 11.707]], "positions_angstrom": {"Hf1": [8.77, 1.28, 11.3], "Hf2": [3.52, 7.93, 1.06], "Hf3": [5.63, 10.28, 0.23], "Hf4": [7.26, 10.35, 9.0], "Hf5": [11.68, 1.98, 4.82], "Hf6": [3.83, 9.63, 4.35], "Hf7": [6.43, 8.06, 6.2], "Hf8": [4.87, 8.41, 9.19], "Hf9": [7.52, 6.52, 8.94], "Hf10": [10.15, 3.34, 2.2], "Hf11": [7.11, 8.44, 2.9], "Hf12": [7.24, 3.29, 9.19], "Hf13": [11.33, 5.19, 5.19], "Hf14": [0.29, 3.2, 10.49], "Hf15": [1.76, 10.79, 9.39], "Hf16": [8.92, 8.49, 11.28], "Hf17": [0.06, 0.48, 0.44], "Hf18": [10.35, 4.05, 7.98], "O19": [3.36, 3.97, 8.41], "O20": [3.06, 6.53, 9.05], "O21": [10.43, 0.71, 10.25], "O22": [10.52, 1.32, 3.08], "O23": [12.01, 10.23, 8.63], "O24": [5.75, 6.94, 8.07], "O25": [9.33, 9.65, 9.22], "O26": [10.73, 4.71, 10.14], "O27": [1.11, 6.04, 4.98], "O28": [8.04, 8.33, 4.79], "O29": [8.25, 10.84, 2.82], "O30": [1.53, 7.56, 7.08], "O31": [10.36, 8.79, 5.96], "O32": [9.82, 6.41, 4.9], "O33": [5.85, 2.89, 10.71], "O34": [8.52, 4.91, 8.46], "O35": [10.9, 3.3, 6.06], "O36": [6.68, 6.6, 2.67], "O37": [0.69, 7.6, 9.62], "O38": [2.1, 0.93, 7.92], "O39": [6.04, 6.36, 5.38], "O40": [10.88, 8.17, 11.49], "O41": [10.05, 0.55, 7.5], "O42": [5.52, 9.01, 1.8], "O43": [1.62, 1.9, 5.44], "O44": [7.21, 8.32, 9.88], "O45": [6.12, 0.85, 1.35], "O46": [4.07, 4.96, 10.86], "O47": [11.17, 2.48, 0.46], "O48": [8.79, 6.39, 10.75], "O49": [5.72, 9.12, 4.58], "O50": [7.51, 0.25, 7.24], "O51": [1.34, 0.48, 1.91], "O52": [11.59, 3.72, 3.56], "O53": [8.39, 8.41, 1.4], "O54": [8.7, 1.75, 5.4], "O55": [8.72, 2.66, 7.79], "O56": [5.89, 9.38, 7.68], "O57": [8.45, 2.06, 1.49], "O58": [3.17, 10.62, 5.87], "O59": [5.26, 4.59, 3.55], "O60": [1.71, 7.49, 0.34], "O61": [3.64, 10.64, 0.53], "O62": [10.53, 9.63, 3.43], "O63": [11.61, 11.06, 5.31], "O64": [3.98, 2.03, 6.62], "O65": [7.8, 10.4, 11.31], "O66": [11.17, 5.58, 7.12], "O67": [5.84, 3.29, 7.88], "O68": [8.3, 7.44, 7.07], "O69": [1.64, 4.57, 10.28], "O70": [4.63, 8.21, 11.17], "O71": [11.74, 2.81, 8.69], "O72": [3.7, 0.37, 3.22], "O73": [0.91, 9.76, 11.18], "O74": [3.19, 7.84, 5.03], "O75": [5.96, 4.7, 0.99], "O76": [5.39, 10.35, 9.91], "O77": [4.39, 4.5, 6.05], "O78": [10.21, 10.81, 1.0], "O79": [7.63, 1.3, 9.68], "O80": [8.87, 3.71, 3.67], "O81": [2.84, 9.01, 8.9], "O82": [6.82, 2.05, 3.62], "O83": [2.78, 9.19, 2.49], "O84": [6.51, 5.19, 10.09], "O85": [8.66, 3.46, 10.85], "O86": [9.91, 4.9, 1.0], "O87": [6.94, 3.88, 5.46], "O88": [0.75, 8.63, 4.77], "O89": [1.23, 1.33, 10.74], "O90": [4.13, 6.35, 1.94], "Si91": [8.7, 1.27, 6.96], "Si92": [7.29, 1.24, 2.34], "Si93": [0.51, 8.15, 11.15], "Si94": [2.66, 1.13, 6.41], "Si95": [5.55, 4.38, 11.16], "Si96": [5.65, 4.84, 5.11], "Si97": [10.5, 10.73, 8.84], "Si98": [9.23, 7.66, 5.71], "Si99": [9.9, 10.86, 2.62], "Si100": [9.46, 4.92, 11.15], "Si101": [11.31, 9.56, 4.89], "Si102": [1.93, 7.63, 8.61], "Si103": [4.38, 3.44, 7.26], "Si104": [5.5, 5.56, 2.29], "Si105": [2.92, 10.8, 1.99], "Si106": [3.04, 4.97, 9.63], "Si107": [1.69, 7.47, 5.45], "C108": [7.84, 2.89, 4.58]}}, "gap_in_hse06_ev": 5.92, "gap_in_r2scan_ev": 4.71, "levels": [{"charges": "+1/0", "above_valence_edge_in_hse06_ev": 0.88, "below_conduction_edge_in_hse06_ev": 5.04, "above_valence_edge_in_r2scan_ev": 0.11, "notes_on_hse06": ["Here a carrier lies mainly on the film's atoms beyond the defect's first neighbours at charge +1, in a trap that the film has anyway or that the defect made."]}, {"charges": "0/−1", "above_valence_edge_in_hse06_ev": 5.37, "below_conduction_edge_in_hse06_ev": 0.55, "above_valence_edge_in_r2scan_ev": 4.41}, {"charges": "−1/−2", "above_valence_edge_in_hse06_ev": 3.75, "below_conduction_edge_in_hse06_ev": 2.17, "above_valence_edge_in_r2scan_ev": 2.97}, {"charges": "0/−2", "above_valence_edge_in_hse06_ev": 4.56, "below_conduction_edge_in_hse06_ev": 1.36, "above_valence_edge_in_r2scan_ev": 3.69}], "vertical_levels": [{"from_charge": "−1", "to_charge": "0", "above_valence_edge_in_hse06_ev": 2.86, "below_conduction_edge_in_hse06_ev": 3.06}, {"from_charge": "−2", "to_charge": "−1", "above_valence_edge_in_hse06_ev": 0.81, "below_conduction_edge_in_hse06_ev": 5.11}], "u_by_charge_in_hse06_ev": {"−1": -1.62}, "states_in_hse06": [{"charge": "+1", "unpaired_electrons": 1, "carriers": "some trapped elsewhere in the film", "lowest_of_the_charges_tried_at_fermi_levels": "below 0.88 eV", "formation_energy_in_r2scan_ev": 5.26, "correction_included_in_hse06_ev": 0.12, "bonds_of_the_added_C": "O at 1.24, O at 1.28, O at 1.30 Å", "atoms_with_most_spin": [{"atom": "O66", "spin": 0.74, "from_the_added_atom_angstrom": 5.5, "bonds": "Hf at 2.06, Hf at 2.09 Å"}, {"atom": "O35", "spin": 0.24, "from_the_added_atom_angstrom": 4.0, "bonds": "Hf at 2.04, Hf at 2.05, Hf at 2.12 Å"}], "unpaired_electrons_tried_in_either_method": [1], "starts": {"HSE06": 3, "r²SCAN": 12}, "largest_force_ev_per_angstrom": 0.041, "relaxed_positions_of_atoms_that_moved_over_0.15_angstrom": {"Hf5": [11.4, 1.86, 4.96], "Hf13": [11.51, 5.19, 5.14], "O21": [10.45, 0.66, 10.4], "O23": [12.09, 10.16, 8.82], "O27": [1.35, 5.92, 5.06], "O28": [8.04, 8.17, 4.76], "O29": [8.27, 10.96, 2.94], "O32": [9.97, 6.38, 5.13], "O35": [10.96, 3.52, 6.2], "O41": [10.22, 0.51, 7.69], "O43": [1.37, 1.98, 5.66], "O50": [7.71, 0.16, 7.16], "O52": [11.38, 3.75, 3.66], "O54": [9.45, 1.46, 5.43], "O58": [3.01, 10.69, 5.85], "O59": [5.09, 4.62, 3.4], "O63": [11.88, 10.9, 5.24], "O66": [11.57, 5.35, 7.23], "O67": [5.89, 3.25, 7.69], "O71": [11.58, 2.7, 8.84], "O77": [4.37, 4.41, 5.91], "O80": [8.6, 3.71, 3.63], "O82": [6.89, 2.27, 3.64], "O87": [6.94, 3.96, 5.04], "O88": [0.61, 8.33, 4.72], "O90": [4.11, 6.38, 1.77], "Si91": [8.95, 1.15, 6.91], "Si94": [2.5, 1.18, 6.48], "Si96": [5.51, 4.89, 4.92], "Si97": [10.59, 10.67, 9.0], "Si104": [5.44, 5.55, 2.13], "C108": [7.51, 3.33, 4.09]}}, {"charge": "0", "unpaired_electrons": 0, "lowest_of_the_charges_tried_at_fermi_levels": "above 0.88 eV and below 4.56 eV", "formation_energy_in_r2scan_ev": 5.38, "bonds_of_the_added_C": "O at 1.24, O at 1.28, O at 1.30 Å", "unpaired_electrons_tried_in_either_method": [0], "starts": {"HSE06": 1, "r²SCAN": 10}, "largest_force_ev_per_angstrom": 0.032, "relaxed_positions_of_atoms_that_moved_over_0.15_angstrom": {"Hf5": [11.39, 1.83, 4.95], "Hf12": [7.26, 3.22, 9.05], "Hf13": [11.44, 5.16, 5.33], "Hf15": [1.84, 10.83, 9.55], "O23": [12.1, 10.22, 8.83], "O25": [9.4, 9.67, 9.35], "O27": [1.32, 5.86, 5.2], "O28": [8.02, 8.18, 4.75], "O33": [5.85, 2.81, 10.58], "O41": [10.23, 0.57, 7.69], "O43": [1.37, 1.91, 5.65], "O47": [11.21, 2.57, 0.58], "O50": [7.73, 0.14, 7.16], "O52": [11.35, 3.72, 3.68], "O54": [9.42, 1.34, 5.37], "O55": [8.72, 2.61, 7.61], "O59": [5.09, 4.61, 3.4], "O63": [11.88, 10.85, 5.22], "O67": [5.85, 3.29, 7.72], "O73": [0.89, 9.8, 11.34], "O77": [4.34, 4.42, 5.91], "O80": [8.55, 3.68, 3.65], "O82": [6.87, 2.21, 3.66], "O86": [9.75, 4.87, 1.04], "O87": [6.89, 3.9, 5.06], "O88": [0.6, 8.28, 4.69], "O90": [4.11, 6.37, 1.77], "Si91": [8.94, 1.16, 6.88], "Si94": [2.51, 1.15, 6.48], "Si96": [5.5, 4.87, 4.93], "Si97": [10.6, 10.74, 9.01], "Si104": [5.43, 5.54, 2.12], "C108": [7.48, 3.28, 4.1]}}, {"charge": "−1", "unpaired_electrons": 1, "carriers": "on or beside the defect", "formation_energy_in_r2scan_ev": 9.79, "correction_included_in_hse06_ev": 0.21, "bonds_of_the_added_C": "O at 1.32, O at 1.35, O at 1.38 Å", "atoms_with_most_spin": [{"atom": "C108", "spin": 0.62}], "unpaired_electrons_tried_in_either_method": [1], "starts": {"HSE06": 1, "r²SCAN": 19}, "largest_force_ev_per_angstrom": 0.017, "relaxed_positions_of_atoms_that_moved_over_0.15_angstrom": {"Hf5": [11.4, 1.83, 4.93], "Hf12": [7.27, 3.22, 9.06], "Hf13": [11.45, 5.15, 5.32], "Hf15": [1.85, 10.82, 9.59], "Hf17": [0.02, 0.56, 0.6], "O21": [10.47, 0.73, 10.4], "O22": [10.62, 1.27, 2.97], "O23": [12.12, 10.22, 8.83], "O25": [9.42, 9.65, 9.35], "O27": [1.33, 5.85, 5.21], "O28": [8.02, 8.18, 4.75], "O38": [2.19, 0.89, 8.09], "O39": [5.87, 6.42, 5.32], "O41": [10.24, 0.56, 7.7], "O43": [1.37, 1.9, 5.69], "O50": [7.75, 0.13, 7.18], "O52": [11.42, 3.7, 3.69], "O54": [9.47, 1.28, 5.38], "O55": [8.73, 2.6, 7.61], "O59": [4.92, 4.71, 3.44], "O63": [11.92, 10.84, 5.18], "O73": [0.88, 9.8, 11.35], "O80": [8.64, 3.68, 3.61], "O82": [6.88, 2.22, 3.64], "O87": [6.89, 4.02, 5.01], "O88": [0.57, 8.24, 4.69], "O90": [4.11, 6.4, 1.72], "Si91": [8.96, 1.15, 6.88], "Si94": [2.52, 1.15, 6.5], "Si96": [5.5, 4.91, 4.94], "Si97": [10.62, 10.72, 9.01], "Si104": [5.4, 5.54, 2.15], "C108": [7.36, 3.51, 3.84]}}, {"charge": "−2", "unpaired_electrons": 0, "carriers": "on or beside the defect", "lowest_of_the_charges_tried_at_fermi_levels": "above 4.56 eV", "formation_energy_in_r2scan_ev": 12.75, "correction_included_in_hse06_ev": 0.52, "bonds_of_the_added_C": "O at 1.37, O at 1.38, O at 1.43, Si at 1.95 Å", "other_minima": [{"uncorrected_energy_over_this_in_hse06_ev": 0.22, "unpaired_electrons": 0}], "unpaired_electrons_tried_in_either_method": [0, 2], "starts": {"HSE06": 2, "r²SCAN": 29}, "largest_force_ev_per_angstrom": 0.022, "relaxed_positions_of_atoms_that_moved_over_0.15_angstrom": {"Hf2": [3.67, 8.19, 0.92], "Hf3": [5.82, 10.44, 0.13], "Hf4": [7.14, 10.99, 8.24], "Hf5": [11.46, 1.79, 4.98], "Hf8": [4.9, 8.8, 9.06], "Hf9": [7.59, 6.72, 9.05], "Hf10": [10.05, 3.24, 2.36], "Hf12": [7.28, 3.47, 9.07], "Hf13": [11.47, 5.14, 5.27], "Hf15": [1.46, 10.74, 9.33], "Hf16": [9.16, 8.25, 11.48], "O20": [2.93, 6.46, 8.97], "O21": [10.25, 0.59, 10.3], "O23": [11.73, 10.46, 8.39], "O24": [5.82, 7.23, 8.12], "O25": [10.14, 9.0, 9.92], "O26": [10.77, 4.7, 10.28], "O27": [1.36, 5.84, 5.15], "O33": [5.86, 2.98, 10.58], "O34": [8.6, 5.03, 8.57], "O35": [10.99, 3.38, 6.16], "O39": [5.85, 6.34, 5.37], "O40": [11.11, 7.69, 11.9], "O41": [8.9, -0.5, 8.18], "O42": [5.68, 9.09, 1.63], "O43": [1.47, 1.9, 5.66], "O44": [7.5, 8.34, 10.12], "O45": [6.02, 0.93, 1.54], "O48": [8.8, 6.3, 10.93], "O50": [7.11, 1.02, 6.61], "O52": [11.49, 3.64, 3.69], "O53": [8.56, 8.48, 1.61], "O54": [9.63, 1.19, 5.6], "O55": [8.68, 2.9, 7.42], "O56": [5.91, 9.58, 7.38], "O59": [5.06, 4.71, 3.36], "O60": [1.95, 7.62, 0.17], "O63": [12.01, 10.8, 5.24], "O65": [7.75, 10.69, 11.51], "O67": [5.86, 3.43, 7.75], "O69": [1.65, 4.4, 10.21], "O70": [4.76, 8.47, 10.99], "O71": [11.56, 2.73, 8.77], "O73": [0.68, 9.72, 11.14], "O76": [5.58, 10.58, 9.71], "O77": [4.35, 4.34, 5.83], "O78": [10.22, 10.64, 1.08], "O79": [7.65, 1.5, 9.52], "O80": [8.73, 3.49, 3.81], "O82": [6.85, 2.2, 3.74], "O84": [6.47, 5.29, 9.98], "O86": [9.86, 4.78, 1.13], "O87": [6.96, 4.05, 5.09], "O88": [0.58, 8.23, 4.65], "O89": [1.09, 1.23, 10.74], "O90": [4.21, 6.54, 1.72], "Si91": [8.33, 1.97, 6.1], "Si96": [5.56, 4.84, 4.89], "Si97": [10.28, 10.35, 9.11], "Si104": [5.49, 5.66, 2.14], "C108": [7.7, 2.99, 4.57]}}]}